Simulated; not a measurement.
{"formula": "Ba2Ni5Ge4", "space_group": "C2/m", "property": "plasma frequency and Fermi velocity", "method": {"name": "r²SCAN", "program": "The DFT code and BoltzTraP2 26.3.1", "known_error": "In our tests on 28 metals, its plasma frequencies missed the measured ones by 13% in the median and were mostly too high, most of all in the magnets Fe and FeSn, at 1.7 and 2.6 times the measured."}, "notes": ["BoltzTraP2 interpolated the bands from 1990 irreducible k-points. The sums over the Fermi surface are at 300 K, without spin–orbit coupling. The plasma frequency is Drude's, unscreened. All electrons are taken to have one mean free path λ, which isn't calculated. Correlations that make electrons heavier are left out."], "caution": "The crystal's structure or ground state is in some doubt; see the notes after the results.", "values": {"plasma_frequency_eV": 2.95, "rms_fermi_velocity_1e5_m_per_s": 3.28, "resistivity_times_mean_free_path_1e-16_ohm_m2": 20.2, "lowest_plasma_frequency_eV": 1.88, "highest_plasma_frequency_eV": 3.84, "resistivity_times_mean_free_path_along_best_axis_1e-16_ohm_m2": 12.8, "resistivity_times_mean_free_path_along_worst_axis_1e-16_ohm_m2": 44.9}, "structure": {"cell": {"a": 12.461, "b": 4.019, "c": 9.578, "beta": 118.68}, "sites": [["Ba", "4i", 0.3244, 0, 0.3568], ["Ni", "2a", 0, 0, 0], ["Ni", "4i", 0.1639, 0, 0.9255], ["Ni", "4i", 0.4651, 0, 0.8078], ["Ge", "4i", 0.0323, 0, 0.3022], ["Ge", "4i", 0.3562, 0, 0.9485]], "relaxed_in": "r²SCAN", "starting_structure": "a calculated one from the Materials Project"}, "ground_state": {"method": "r²SCAN", "program": "dft", "energy_above_hull_meV_per_atom": 2, "magnetic_order": "none"}, "notes_on_the_results": {"notes": ["The plasma frequency is 3.84 eV along b, 2.81 at 18° from a and 1.88 at 18° from the normal to the ab plane, with a root mean square of 2.95.", "The resistivity times λ is 12.8 × 10⁻¹⁶ Ω m² along b, 20.9 at 13° from a and 44.9 at 13° from the normal to the ab plane, with a harmonic mean of 20.2.", "The remaining notes are on the crystal's structure and ground state.", "Learned potentials relaxed some other structures of this formula and put them higher, and DFT didn't calculate them, so one may still be lower."]}, "run_times": {"this_property": ["r²SCAN single point with band energies, 8 runs (11 atoms, 240 k-points): from 15 s (bands at 111 k-points) to 39 s (bands at 995 k-points) on 16 vCPUs (AMD EPYC), summing to 3.8 min.", "BoltzTraP2, band interpolation and Boltzmann transport, 4 runs (11 atoms, 7 bands): from 4 s (111 irreducible k-points) to 23 s (1,990 irreducible k-points) on 4 vCPUs (AMD EPYC), summing to 37 s.", "Together these used 63 vCPU-minutes."]}}